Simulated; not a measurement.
{"material": "amorphous Si₀.₇Ga₀.₃O₁.₁₃N₀.₄₈ on GaN", "family": "amorphous insulators on GaN and silicon carbide", "design": {"channel": "GaN", "host": "Si", "guest": "Ga", "share": 0.3, "nitrogen": 0.3}, "what": "one cell of amorphous Si₀.₇Ga₀.₃O₁.₁₃N₀.₄₈", "formula": "Ga14N22O54Si33", "method": "Quenched from the melt with the learned potential PET-MAD, which also gave the vibrations, and relaxed with its cell in r²SCAN (our DFT code). The gap with vibrations is from one snapshot, so its difference from the gap at rest is noisy. A gap is at Γ. It passes over one filled level for every 20 anions, and up to as many empty ones that are spread over fewer than ten atoms. The optical permittivity is from r²SCAN in VASP.", "check_against_measurements": {"summary": "Barriers for holes were compared with 18 photoemission values from three groups, mostly of simple oxides on GaN. A change of insulator within one group's values was 0.63 eV off, against 1.03 eV for predicting no change, but among the metal oxides alone it was hardly better than predicting no change. Barriers for electrons failed the same check (1.6 eV off, no better than no change), and oxynitrides, the interface's own dipole and the other properties are unchecked.", "properties": {"barrier for holes": {"bar": "missed, with an error in a change of 0.63 eV, where 0.5 was allowed and predicting no change gives 1.03", "least_change_taken_as_resolved": "0.65 eV"}}, "failed": {"barrier for electrons": "an error in a change of 1.63 eV, against a bar of 0.50 and 1.60 for predicting no change"}}, "known_limit": "Against 12 measured cases on GaN and SiC, ten of this method's conduction edges were within about 0.8 eV, as often high as low. MgO's was about 3 eV too low, and that of an oxide of Al and Ti 1.5 eV too high. So a change in the barrier for electrons between insulators was no better than predicting none.", "caveats": ["By our own rule, a cell is partly crystallised if its cations' strongest Bragg peak is over half a perfect crystal's. Glassy ones have 0.15 to 0.4 of it, and some lie between.", "The hybrid's gaps of these glasses can miss those of real films by about 2 eV either way. Silica's is 9.9 eV against a measured 8.9 (Afanas'ev and Stesmans, 2000), and MgO's barriers on GaN are 2.3 eV for holes and 0.1 for electrons, against a measured 1.2 and 2.8 (Supardan and colleagues, 2019)."], "quench_ps": 14.1, "partly_crystallised": false, "density_g_cm3": 3.071, "optical_permittivity_zz": 2.847, "gap_ev": {"r2scan": 3.53, "hse06": 4.558, "dielectric_dependent_pbe0": 6.25, "dielectric_dependent_pbe0_with_vibrations": 5.936}, "cations": {"Ga": {"anions_around": 3.929, "median_bond_angstrom": 1.897}, "Si": {"anions_around": 3.97, "median_bond_angstrom": 1.654}}, "largest_force_left_ev_angstrom": 0.034, "structure_from_learned_potential": {"lattice_angstrom": [[11.884, 0.0, 0.0], [0.0, 11.884, 0.0], [0.0, 0.0, 11.884]], "sites_fractional": [["O", 0.3473, 0.8979, 0.1227], ["O", 0.9914, 0.7115, 0.5209], ["Si", 0.4285, 0.1917, 0.1841], ["N", 0.6515, 0.692, 0.8664], ["Si", 0.7021, 0.8002, 0.186], ["O", 0.2926, 0.34, 0.6251], ["O", 0.6284, 0.2897, 0.0573], ["Si", 0.4266, 0.1864, 0.9312], ["Ga", 0.8843, 0.486, 0.5774], ["O", 0.8176, 0.7186, 0.6705], ["O", 0.5554, 0.1369, 0.9323], ["O", 0.9076, 0.911, 0.5591], ["Si", 0.7786, 0.2752, 0.4865], ["Ga", 0.4908, 0.7483, 0.302], ["O", 0.3447, 0.1229, 0.6756], ["Ga", 0.1288, 0.0725, 0.2103], ["O", 0.775, 0.7598, 0.4653], ["O", 0.6627, 0.3368, 0.457], ["O", 0.6247, 0.5818, 0.6151], ["Ga", 0.8361, 0.0376, 0.6014], ["N", 0.237, 0.1584, 0.4837], ["O", 0.642, 0.0649, 0.3366], ["O", 0.4822, 0.0636, 0.1611], ["Si", 0.7512, 0.032, 0.2588], ["O", 0.3002, 0.468, 0.9784], ["O", 0.546, 0.874, 0.3972], ["Ga", 0.6487, 0.7027, 0.7141], ["O", 0.9836, 0.3569, 0.025], ["N", 0.1358, 0.9899, 0.0772], ["N", 0.8423, 0.3376, 0.6079], ["O", 0.5206, 0.9262, 0.9873], ["Ga", 0.4316, 0.4234, 0.9199], ["Si", 0.0182, 0.4531, 0.1114], ["O", 0.3, 0.8316, 0.523], ["O", 0.5699, 0.4753, 0.8971], ["O", 0.6729, 0.4621, 0.2067], ["Ga", 0.5172, 0.3221, 0.4149], ["Si", 0.1465, 0.5191, 0.4011], ["O", 0.173, 0.7902, 0.1829], ["N", 0.7608, 0.5672, 0.015], ["Si", 0.2187, 0.8701, 0.0814], ["O", 0.7615, 0.8951, 0.265], ["Si", 0.7329, 0.1989, 0.0786], ["O", 0.7235, 0.9633, 0.6757], ["N", 0.5609, 0.8149, 0.634], ["O", 0.1443, 0.622, 0.3137], ["Si", 0.2078, 0.8685, 0.6159], ["O", 0.4444, 0.2272, 0.505], ["Si", 0.8812, 0.6251, 0.7646], ["O", 0.1521, 0.4133, 0.1604], ["Si", 0.8958, 0.2583, 0.7072], ["O", 0.8242, 0.2136, 0.9792], ["Si", 0.2394, 0.6897, 0.2435], ["Si", 0.6809, 0.5523, 0.8952], ["O", 0.2452, 0.4221, 0.3801], ["O", 0.3971, 0.2347, 0.0562], ["N", 0.5588, 0.8228, 0.1783], ["N", 0.98, 0.5628, 0.682], ["N", 0.7487, 0.6701, 0.2243], ["Si", 0.4782, 0.9307, 0.1162], ["Si", 0.5198, 0.5765, 0.5275], ["O", 0.8718, 0.0803, 0.2972], ["N", 0.836, 0.5191, 0.4309], ["O", 0.9185, 0.9749, 0.9957], ["N", 0.8766, 0.2974, 0.381], ["Si", 0.9068, 0.4331, 0.3405], ["Si", 0.8795, 0.7817, 0.5553], ["O", 0.4581, 0.4603, 0.4846], ["N", 0.5145, 0.9942, 0.769], ["N", 0.904, 0.4807, 0.1988], ["Si", 0.7867, 0.97, 0.0152], ["Si", 0.5925, 0.9587, 0.6569], ["O", 0.7135, 0.9837, 0.9011], ["Ga", 0.7849, 0.718, 0.9539], ["Si", 0.371, 0.0236, 0.7636], ["Si", 0.1286, 0.0613, 0.4719], ["N", 0.0587, 0.2102, 0.2545], ["O", 0.7706, 0.1434, 0.5129], ["O", 0.2209, 0.7977, 0.9665], ["N", 0.1411, 0.757, 0.6856], ["O", 0.4154, 0.2932, 0.8494], ["O", 0.0052, 0.121, 0.4636], ["O", 0.2858, 0.6016, 0.1474], ["Ga", 0.1882, 0.3035, 0.281], ["Si", 0.9529, 0.1808, 0.3468], ["O", 0.3477, 0.0807, 0.8883], ["Si", 0.0478, 0.0165, 0.9652], ["Si", 0.773, 0.5455, 0.1529], ["O", 0.9427, 0.3123, 0.8199], ["N", 0.5736, 0.6511, 0.4111], ["O", 0.0385, 0.4406, 0.3775], ["Si", 0.9496, 0.2553, 0.9456], ["O", 0.1297, 0.9717, 0.5753], ["N", 0.3025, 0.8976, 0.7313], ["N", 0.3016, 0.1896, 0.2532], ["O", 0.0371, 0.1535, 0.9498], ["N", 0.515, 0.2893, 0.2554], ["O", 0.4174, 0.0402, 0.3728], ["O", 0.0854, 0.9564, 0.8515], ["N", 0.7324, 0.058, 0.1143], ["Si", 0.3303, 0.2175, 0.5775], ["Ga", 0.1736, 0.8325, 0.8274], ["Ga", 0.6241, 0.7831, 0.4923], ["Si", 0.08, 0.6478, 0.6115], ["N", 0.1694, 0.5603, 0.5359], ["O", 0.4089, 0.6274, 0.5957], ["O", 0.7493, 0.2522, 0.2059], ["O", 0.9048, 0.1273, 0.7078], ["N", 0.1811, 0.0086, 0.3461], ["O", 0.7633, 0.8347, 0.0586], ["O", 0.3463, 0.7198, 0.3185], ["Ga", 0.7364, 0.624, 0.3768], ["Ga", 0.3998, 0.7822, 0.6291], ["O", 0.0868, 0.5523, 0.0411], ["O", 0.5552, 0.0277, 0.5456], ["Ga", 0.303, 0.4687, 0.5461], ["Si", 0.635, 0.3319, 0.1906], ["Si", 0.5418, 0.0105, 0.4119], ["Si", 0.5782, 0.0078, 0.8962], ["Si", 0.2169, 0.5134, 0.0735], ["Si", 0.2949, 0.0974, 0.3649], ["O", 0.914, 0.7034, 0.8701], ["O", 0.7828, 0.5295, 0.7942]]}, "structure_after_r2scan": {"lattice_angstrom": [[11.66, 0.059, 0.085], [0.059, 11.805, 0.035], [0.085, 0.035, 12.082]], "sites_fractional": [["O", 0.3451, 0.8932, 0.1211], ["O", 0.9951, 0.7113, 0.5208], ["Si", 0.4261, 0.1895, 0.1826], ["N", 0.6548, 0.6925, 0.8657], ["Si", 0.7034, 0.8, 0.1847], ["O", 0.2863, 0.3371, 0.6235], ["O", 0.6227, 0.2904, 0.0587], ["Si", 0.4218, 0.1862, 0.9323], ["Ga", 0.881, 0.4889, 0.5763], ["O", 0.8201, 0.7187, 0.6709], ["O", 0.5532, 0.1363, 0.9323], ["O", 0.9096, 0.9119, 0.5583], ["Si", 0.7764, 0.2764, 0.4889], ["Ga", 0.4913, 0.7493, 0.3053], ["O", 0.3403, 0.1208, 0.6752], ["Ga", 0.1336, 0.0742, 0.2092], ["O", 0.7768, 0.7619, 0.4671], ["O", 0.6599, 0.3404, 0.4571], ["O", 0.6303, 0.5788, 0.6154], ["Ga", 0.8396, 0.0406, 0.6014], ["N", 0.2348, 0.1558, 0.4832], ["O", 0.6441, 0.0669, 0.3369], ["O", 0.4812, 0.0609, 0.1595], ["Si", 0.752, 0.0319, 0.2558], ["O", 0.3004, 0.4748, 0.9779], ["O", 0.5489, 0.8744, 0.3968], ["Ga", 0.6512, 0.7002, 0.715], ["O", 0.9824, 0.3615, 0.0205], ["N", 0.1371, 0.9923, 0.0763], ["N", 0.8404, 0.3392, 0.6076], ["O", 0.5206, 0.9242, 0.9872], ["Ga", 0.4333, 0.4228, 0.9228], ["Si", 0.0163, 0.453, 0.1107], ["O", 0.3049, 0.8304, 0.528], ["O", 0.5731, 0.4738, 0.8973], ["O", 0.6659, 0.4645, 0.2039], ["Ga", 0.5143, 0.3204, 0.4126], ["Si", 0.1495, 0.5171, 0.3994], ["O", 0.1663, 0.7891, 0.1809], ["N", 0.7617, 0.5696, 0.0171], ["Si", 0.2153, 0.8678, 0.0798], ["O", 0.7641, 0.8945, 0.2607], ["Si", 0.732, 0.201, 0.0774], ["O", 0.7265, 0.9658, 0.6783], ["N", 0.5631, 0.8141, 0.6367], ["O", 0.1413, 0.6221, 0.3148], ["Si", 0.2083, 0.8677, 0.618], ["O", 0.4448, 0.2259, 0.5064], ["Si", 0.8856, 0.6236, 0.7642], ["O", 0.1522, 0.4127, 0.1572], ["Si", 0.8961, 0.2612, 0.7062], ["O", 0.8219, 0.2167, 0.9763], ["Si", 0.2365, 0.6909, 0.2436], ["Si", 0.6844, 0.5526, 0.8978], ["O", 0.2505, 0.4202, 0.3752], ["O", 0.3926, 0.2332, 0.0566], ["N", 0.5582, 0.8219, 0.1794], ["N", 0.9821, 0.5597, 0.6788], ["N", 0.7496, 0.67, 0.225], ["Si", 0.4773, 0.9279, 0.1151], ["Si", 0.523, 0.5742, 0.5304], ["O", 0.8727, 0.0792, 0.295], ["N", 0.8387, 0.5214, 0.4305], ["O", 0.921, 0.9761, 0.9948], ["N", 0.8743, 0.2968, 0.3825], ["Si", 0.907, 0.432, 0.341], ["Si", 0.8812, 0.7824, 0.5557], ["O", 0.4586, 0.4601, 0.4857], ["N", 0.5147, 0.9951, 0.7702], ["N", 0.9021, 0.4784, 0.2004], ["Si", 0.7873, 0.9707, 0.0148], ["Si", 0.594, 0.9588, 0.6584], ["O", 0.7159, 0.9842, 0.9018], ["Ga", 0.7891, 0.7193, 0.9524], ["Si", 0.368, 0.024, 0.765], ["Si", 0.1259, 0.0573, 0.4713], ["N", 0.0572, 0.2114, 0.2539], ["O", 0.766, 0.1443, 0.5164], ["O", 0.217, 0.7942, 0.9671], ["N", 0.1416, 0.7543, 0.6866], ["O", 0.4117, 0.2944, 0.8521], ["O", 1.0, 0.1178, 0.4624], ["O", 0.2862, 0.6014, 0.1502], ["Ga", 0.1853, 0.3054, 0.2809], ["Si", 0.9516, 0.1797, 0.3461], ["O", 0.3424, 0.0818, 0.8875], ["Si", 0.0517, 0.0199, 0.9648], ["Si", 0.7711, 0.5457, 0.1534], ["O", 0.9407, 0.3145, 0.8176], ["N", 0.5739, 0.6526, 0.4158], ["O", 0.042, 0.436, 0.374], ["Si", 0.9495, 0.2596, 0.9424], ["O", 0.1285, 0.9708, 0.5766], ["N", 0.3022, 0.896, 0.733], ["N", 0.2966, 0.185, 0.2507], ["O", 0.0401, 0.1577, 0.9483], ["N", 0.5114, 0.2872, 0.2554], ["O", 0.4194, 0.0431, 0.373], ["O", 0.0901, 0.9596, 0.8525], ["N", 0.7324, 0.0594, 0.1137], ["Si", 0.3268, 0.2142, 0.5762], ["Ga", 0.1731, 0.8297, 0.8283], ["Ga", 0.6224, 0.7843, 0.4951], ["Si", 0.0827, 0.6462, 0.6101], ["N", 0.172, 0.5588, 0.5316], ["O", 0.411, 0.6233, 0.6032], ["O", 0.7512, 0.2562, 0.2009], ["O", 0.9098, 0.1297, 0.7051], ["N", 0.1791, 0.0071, 0.3466], ["O", 0.7646, 0.8344, 0.0578], ["O", 0.3429, 0.7239, 0.3172], ["Ga", 0.7402, 0.6285, 0.3764], ["Ga", 0.4012, 0.7794, 0.6362], ["O", 0.0838, 0.5566, 0.044], ["O", 0.5561, 0.0239, 0.5458], ["Ga", 0.3047, 0.4674, 0.5484], ["Si", 0.6315, 0.3332, 0.1895], ["Si", 0.544, 0.0113, 0.4137], ["Si", 0.5777, 0.0066, 0.8959], ["Si", 0.2161, 0.5169, 0.0748], ["Si", 0.2929, 0.0961, 0.3647], ["O", 0.9196, 0.7032, 0.8663], ["O", 0.7876, 0.5273, 0.798]]}, "run_times": ["r²SCAN and HSE06 on the channel's crystal in our DFT code (4 atoms): 11 s on 16 vCPUs (Intel Xeon).", "melt, quench and vibrations of the glass with PET-MAD, 6 runs (123 atoms): 2,145 to 3,449 s each on 4 vCPUs (AMD EPYC).", "r²SCAN relaxation of the glass in our DFT code, 6 runs (123 atoms): 153 to 529 s each on 16 vCPUs (AMD EPYC, Intel Xeon).", "levels of the glass in our DFT code, once with HSE06 and twice with dielectric-dependent PBE0, 6 runs (123 atoms): 252 to 461 s each on 16 vCPUs (AMD EPYC, Intel Xeon).", "melt and quench of the insulator on the channel with PET-MAD, 10 runs (306 atoms): 658 to 2,105 s each on 16 vCPUs (AMD EPYC, Intel Xeon).", "r²SCAN relaxation of the stack in our DFT code, 10 runs (396 atoms): 363 to 963 s each on 16 vCPUs (AMD EPYC, Intel Xeon)."]}